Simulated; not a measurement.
{"material": "amorphous As₃₀Sb₁₅Ga₅Se₅₀", "nominal_atomic_percent": {"As": 30.0, "Ga": 5.0, "Sb": 15.0, "Se": 50.0}, "how_its_cells_were_made": "A learned potential (a NEP) cooled 6 melts of about 100 atoms (starting temperature 1200 K) at 0.7 K/ps, under 0.3 GPa, and another, PET-MAD, annealed them. VASP, in r²SCAN+rVV10 without spin, then relaxed each glass's atoms and volume at 0 K. The melts were cooled under a load, which was chosen to bring six trial glasses near their measured densities. So fast a quench leaves more disorder than a real glass has, and the composition may really crystallise or unmix.", "cell": "Number 2 of 6. One cell's values scatter about the glass's.", "atoms_in_the_cell": {"As": 30, "Ga": 5, "Sb": 15, "Se": 50}, "structure": {"method": "A learned potential's quench, last relaxed in r²SCAN+rVV10 by our DFT code.", "cubic_cell_side_angstrom": 14.21, "positions_angstrom": {"As": [[3.97, 9.74, 0.14], [1.05, 3.81, 1.6], [9.0, 4.38, 0.24], [5.95, 13.29, 5.8], [12.54, 12.36, 3.82], [10.23, 12.72, 0.81], [6.27, 1.09, 7.84], [1.61, 5.68, 5.03], [4.61, 6.59, 9.83], [4.43, 11.59, 12.8], [13.21, 4.27, 3.0], [4.87, 8.89, 7.18], [11.74, 11.36, 10.06], [1.13, 6.26, 0.99], [5.84, 10.52, 3.12], [10.44, 8.47, 5.45], [0.67, 9.29, 6.99], [2.96, 4.89, 10.66], [13.49, 6.69, 2.62], [2.19, 12.64, 12.61], [12.31, 7.78, 9.9], [8.25, 2.05, 13.93], [7.98, 8.1, 5.66], [7.04, 11.91, 1.42], [5.98, 8.64, 1.51], [8.32, 6.32, 3.96], [3.48, 11.36, 3.16], [9.27, 1.03, 6.26], [5.36, 13.24, 0.21], [0.56, 12.07, 5.0]], "Ga": [[1.57, 8.35, 11.67], [8.03, 2.28, 3.2], [5.93, 4.6, 12.7], [8.02, 4.14, 6.55], [7.8, 12.13, 8.87]], "Sb": [[4.69, 6.17, 7.03], [14.01, 0.38, 9.51], [9.84, 10.59, 11.91], [9.97, 5.18, 10.03], [9.63, 9.97, 3.31], [13.39, 6.42, 13.32], [4.45, 9.28, 9.83], [12.21, 0.83, 3.44], [14.03, 0.57, 0.08], [3.05, 0.72, 5.9], [12.27, 9.69, 2.05], [11.56, 13.95, 6.86], [4.91, 4.52, 3.2], [10.55, 1.5, 10.66], [3.26, 1.5, 10.97]], "Se": [[0.51, 0.67, 2.62], [10.17, 3.24, 5.94], [11.61, 7.16, 1.07], [6.45, 3.1, 4.93], [4.02, 1.99, 8.03], [4.92, 6.86, 4.18], [7.84, 6.41, 7.39], [7.42, 3.03, 8.64], [6.58, 1.71, 1.41], [10.98, 11.73, 5.47], [2.12, 10.1, 1.61], [2.6, 0.69, 13.47], [3.54, 7.9, 12.97], [12.37, 0.02, 11.73], [0.62, 0.66, 6.44], [9.68, 3.85, 2.48], [13.78, 4.44, 5.33], [9.06, 0.24, 4.0], [11.37, 9.52, 8.54], [3.9, 13.46, 2.1], [4.04, 12.59, 6.91], [2.59, 13.26, 10.29], [10.68, 6.29, 4.48], [8.49, 7.86, 2.09], [0.26, 11.7, 7.34], [10.25, 12.92, 8.97], [11.81, 6.01, 8.36], [10.47, 7.28, 11.49], [2.9, 9.39, 5.97], [12.05, 11.37, 0.03], [2.8, 3.64, 4.48], [0.09, 9.65, 4.64], [12.09, 2.02, 8.57], [1.93, 9.87, 9.86], [6.95, 2.54, 12.03], [0.92, 6.14, 10.86], [9.06, 12.95, 12.88], [13.8, 3.15, 13.98], [11.29, 0.75, 0.92], [6.55, 6.34, 11.12], [0.97, 2.52, 10.27], [6.85, 5.4, 0.55], [7.83, 10.27, 10.3], [11.32, 3.74, 11.74], [7.27, 10.03, 14.12], [13.84, 8.96, 12.9], [7.57, 11.77, 6.52], [3.52, 4.35, 12.91], [6.52, 13.92, 9.77], [2.02, 6.01, 7.36]]}}, "density": {"method": "The volume that VASP's r²SCAN+rVV10 gave after the learned potential's quench.", "known_error": "It was about 4% under the measured density in 32 chalcogenide glasses and films.", "g_per_cm3": 4.84}, "thermal_conductivity": {"method": "Calculated by the harmonic theory of Allen and Feldman, in r²SCAN+rVV10 without spin, by our plane-wave PAW DFT code. That relaxed the cell's atoms again at its volume, to 0.003 eV/Å, and found its force constants by perturbation theory, at 420 eV and Γ. They were interpolated to 4×4×4 wavevectors, with the long-ranged forces of the Born charges. A mode's diffusivity sums its couplings to the others by the heat flux, and we gave that sum's delta function a Gaussian's standard deviation of 0.38 meV, which is four spacings of the lower half of the modes. The modes have Bose–Einstein statistics, and the structure is frozen at every temperature. Anharmonicity, the long free paths of sound waves, any electrons' heat and a film's interfaces are left out.", "known_error": "It usually reads low, and it failed its check on changes. For about 35 chalcogenide glasses and films at room temperature, it gave a median of about 0.75 of the measured value, and 0.6 to 1.15 for eight in ten. Most bulk selenides read about 0.7, as did Ge₂Sb₂Te₅, the best-measured film, while one laboratory's films and two Te-rich glasses mostly read high. It followed the changes among bulk Ge–Ga–Se glasses, but among like tellurides it did worse than assuming none. Other temperatures are unchecked, and many such glasses soften or crystallise below 600 K.", "at_300_k_w_per_m_k": 0.149, "along_x_y_and_z_at_300_k_w_per_m_k": [0.14, 0.153, 0.155], "by_temperature_w_per_m_k": {"100 K": 0.135, "150 K": 0.143, "200 K": 0.146, "250 K": 0.148, "300 K": 0.149, "400 K": 0.15, "500 K": 0.151, "600 K": 0.151}}, "dielectric_response": {"method": "Perturbation theory in r²SCAN+rVV10 by our DFT code, on one shifted k-point, with the ions' part from the harmonic modes at Γ. One soft mode can dominate that part in a cell.", "known_error": "These weren't checked against measurements, and defect levels in a quenched cell's gap can inflate them. In 99 chalcogenide cells the electronic constant was a median 6% above that of a method in VASP, and the static one 9%. In this cell, the program warned that the k-points may be too few for this response.", "electronic_dielectric_constant": 10.1, "static_dielectric_constant": 23.2, "mean_born_charges_e": {"As": 0.96, "Ga": 2.5, "Sb": 2.79, "Se": -1.66}}, "run_times": ["r²SCAN+rVV10 relaxation, perturbation theory with a field and Allen–Feldman sums in our DFT code (100 atoms): 3,700 s on 16 vCPUs (AMD EPYC)."]}